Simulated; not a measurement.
{"formula": "NiCr2Ti3(PO4)6", "space_group": "P1", "property": "orbital make-up of the electronic states", "method": {"name": "r²SCAN+U (U = 2.4 eV on Ni, 1 eV on Cr and 1.4 eV on Ti), with Löwdin's projections of the states", "program": "our DFT code", "known_error": "In our tests on eleven compounds of Cr to Ni, VASP's U, which acts on other orbitals than our DFT code's, gave the d states 1 to 9 points more of the valence edge, in one made the lowest empty state another band's, and moved the d states' centre up by up to 0.4 eV and the anion's p down by up to 0.6 in the five where those were compared, while another choice of orbitals often changes a share by 10 to 60% of itself."}, "notes": ["Our DFT code projects the states on free atoms' orbitals, made orthogonal by Löwdin's method, and our own script averages over energy, so counts and shares are approximate.", "A shell's centre is the mean energy of the middle 80% of its filled states, over all its element's atoms, and its marks are the means around their 10% and 90% points. Its count includes its share of the bonds, so a formally empty shell has one too.", "What a shell has below the lowest energy that is counted, as in the 2s bands of N, O and F, is left out, so its count can be short.", "Energies are from the valence-band top, and states are counted down to −12 eV. A shell may have gaps between its marks, so its centre is a mean and needn't be a level. Weight in a distant band can pull a mark far out, and the centre too.", "The U lowers the filled states of the shell that it acts on and raises the empty ones, so these figures depend on its size.", "The shares of the highest filled and the lowest empty state are means over any states that are degenerate with them. Those within 0.3 eV can differ, since a flatter band nearby can outweigh that state.", "The rest of the states lies in shells that aren't named, such as most elements' outer s, or in no orbital, as between the atoms. Most metals' empty p shells aren't projected on, so their neighbours' counts and shares take in part of that weight.", "The remaining notes are on the crystal's structure and ground state.", "In our tests on oxides, the gap in r²SCAN with a U missed measured ones by 0.5 eV on average, and was about as often too wide as too narrow.", "r²SCAN+U can choose the wrong magnetic order, or give one to a crystal that really has none.", "With a U, an order of the d orbitals can distort a crystal far more than it really does."], "caution": "The crystal's structure or ground state is in some doubt; see the notes after the results.", "values": {"filled_shells": {"Ni 3d": {"electrons_per_atom": 8.2, "centre_eV": -3.75, "lower_mark_eV": -6.8, "upper_mark_eV": -2.2}, "Cr 3d": {"electrons_per_atom": 4.3, "centre_eV": -1.99, "lower_mark_eV": -5.9, "upper_mark_eV": -0.3}, "Ti 3d": {"electrons_per_atom": 1.9, "centre_eV": -6.46, "lower_mark_eV": -9.7, "upper_mark_eV": -3.6}, "P 3p": {"electrons_per_atom": 1.0, "centre_eV": -7.67, "lower_mark_eV": -8.9, "upper_mark_eV": -4.6}, "O 2p": {"electrons_per_atom": 5.0, "centre_eV": -5.46, "lower_mark_eV": -9.1, "upper_mark_eV": -2.9}}, "shares_within_0.3_eV_of_the_valence_band_top_percent": {"Cr 3d": 75, "O 2p": 14, "Ti 3d": 3, "P 3p": 1, "the rest": 7}, "shares_within_0.3_eV_of_the_conduction_band_bottom_percent": {"Ti 3d": 82, "O 2p": 11, "P 3p": 2, "Cr 3d": 1, "the rest": 4}, "shares_of_the_highest_filled_state_percent": {"Cr 3d": 75, "O 2p": 16, "Ti 3d": 1, "P 3p": 1, "the rest": 7}, "shares_of_the_lowest_empty_state_percent": {"Ti 3d": 85, "O 2p": 8, "P 3p": 1, "Cr 3d": 1, "the rest": 5}, "other_spins_edge_below_the_valence_band_top_eV": 2.09, "other_spins_edge_above_the_conduction_band_bottom_eV": 0.02, "top_and_bottom_have_opposite_spins": false}, "structure": {"cell": {"a": 8.435, "b": 8.438, "c": 8.571, "alpha": 118.34, "beta": 91.58, "gamma": 119.26}, "sites": [["Ni", "1a", 0, 0, 0], ["Cr", "1a", 0.1424, 0.7234, 0.8641], ["Cr", "1a", 0.6401, 0.7192, 0.358], ["Ti", "1a", 0.2821, 0.4268, 0.7126], ["Ti", "1a", 0.4952, 0.0076, 0.5041], ["Ti", "1a", 0.7852, 0.4214, 0.2092], ["P", "1a", 0.0945, 0.9212, 0.6046], ["P", "1a", 0.1869, 0.5045, 0.106], ["P", "1a", 0.3948, 0.2308, 0.3215], ["P", "1a", 0.5922, 0.9218, 0.8207], ["P", "1a", 0.6907, 0.5049, 0.8946], ["P", "1a", 0.8894, 0.1967, 0.3911], ["O", "1a", 0.0228, 0.5207, 0.1715], ["O", "1a", 0.0551, 0.3798, 0.5827], ["O", "1a", 0.0982, 0.8878, 0.7633], ["O", "1a", 0.1377, 0.1469, 0.671], ["O", "1a", 0.162, 0.2964, 0.0509], ["O", "1a", 0.1895, 0.538, 0.9418], ["O", "1a", 0.2343, 0.0458, 0.1361], ["O", "1a", 0.249, 0.9049, 0.522], ["O", "1a", 0.3386, 0.3504, 0.4852], ["O", "1a", 0.3842, 0.6982, 0.2697], ["O", "1a", 0.3937, 0.7466, 0.811], ["O", "1a", 0.4779, 0.1323, 0.3789], ["O", "1a", 0.5246, 0.5244, 0.8538], ["O", "1a", 0.5526, 0.8917, 0.6287], ["O", "1a", 0.5565, 0.4111, 0.3019], ["O", "1a", 0.634, 0.2762, 0.7395], ["O", "1a", 0.6369, 0.1441, 0.9835], ["O", "1a", 0.7081, 0.5321, 0.0859], ["O", "1a", 0.7288, 0.0342, 0.4295], ["O", "1a", 0.7492, 0.8934, 0.8451], ["O", "1a", 0.8251, 0.32, 0.3494], ["O", "1a", 0.8831, 0.6713, 0.9005], ["O", "1a", 0.897, 0.7467, 0.4428], ["O", "1a", 0.9368, 0.0675, 0.236]], "relaxed_in": "r²SCAN+U (U = 2.4 eV on Ni, 1 eV on Cr and 1.4 eV on Ti)", "starting_structure": "a calculated one from the Materials Project"}, "ground_state": {"method": "r²SCAN+U", "program": "our DFT code", "energy_above_hull_meV_per_atom": 51, "magnetic_order": "ferromagnetic", "kind_of_order_is_decided_in_this_method": false}, "notes_on_the_results": {"notes": ["The remaining notes are on the crystal's structure and ground state.", "The crystal's relaxation began in space group R3 with 36 atoms in the primitive cell, and didn't keep that symmetry.", "The lowest calculated mixture of competing phases rests on the fitted energy of Ni, with which that metal's compounds are usually off by 0.1 eV for each of its atoms, and seldom by over 0.3. Alloys and other metal-rich compounds of Ni are left out in r²SCAN+U, and one of them might lower the mixture.", "The magnetic order is undecided, since the lowest states are too close to rank with confidence.", "The electrons with a U may settle in several states, and this is the lowest that a search found in this cell."]}, "run_times": {"this_property": ["Our DFT code, r²SCAN+U single point with density of states (36 atoms, 100 k-points, 576-point k-mesh for the density of states, spin-polarised): 13 min on 16 vCPUs (AMD EPYC)."]}}